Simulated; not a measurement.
{"series": "Knocking Si, kicked with any ligands of its own, off Si₀.₅Ge₀.₅(100)-(2×1), with one H on each dimer atom, along the normal, after a modification (3 in the cell, or 2.4 per nm²)", "what_changes": "the modifier, and with it the site", "about": "These values are gathered from the members' own records, and the series may have further members that aren't given here. A pair of members is compared in the methods that have both. The methods disagree on it if two put it in opposite orders, each by more than any stated margin, and it's otherwise too close to tell if one is within that margin. Signs are counted likewise. A percentage is null where the mean size is within the margin. Agreement between methods doesn't show that they're right.", "quantities": [{"quantity": "the least kick that takes it off, in eV", "methods_and_checks": ["Molecular dynamics in r²SCAN in VASP, on few k-points, with each threshold found to within 3%. Where surfaces are compared, each has one site, chosen for its few bonds to the host, and beside a foreign atom if any is. It needn't be the easiest site. A group's atoms all get the same velocity, and the threshold for a recoil of just one of them could be quite different. A sample was searched again in other functionals. Three thresholds in r²SCAN were checked against electron-beam damage. A threshold's largest part is the energy to free an atom, which was checked by 24 elements' cohesive energies, without zero-point or spin–orbit terms. In r²SCAN those are a mean of 0.36 eV (6%) off, and the differences between elements 0.51 eV (25%), of which 94% have the right sign. The three thresholds meet the marks that were set beforehand, and those differences miss theirs, of 20%. Neither check has a surface of this sort, so it's unchecked."], "members": [{"member": "added HCl: SiCl₃ from atom 60, with 1 bond to Ge", "r²SCAN": 3.83}, {"member": "added HF: SiF₃ from atom 65, with 1 bond to Ge", "r²SCAN": 4.0}]}, {"quantity": "the frozen removal energy, in eV", "methods_and_checks": ["In VASP, on few k-points. The energy to take the kicked atoms far away with every atom frozen, theirs and the slab's, as single points on the r²SCAN structure. The slab and the free atoms are each neutral, and each the lowest that a few starting spins led to. The other methods start from r²SCAN's electronic states, and only rVV10 has long-range dispersion. Nothing relaxes, so it's more than a desorption energy. It can't be measured."], "members": [{"member": "added HCl: SiCl₃ from atom 60, with 1 bond to Ge", "r²SCAN": 2.75, "r²SCAN+rVV10": 3.04, "PBEsol": 2.8, "RPBE": 2.19, "HSE06": 2.69}, {"member": "added HF: SiF₃ from atom 65, with 1 bond to Ge", "r²SCAN": 2.96, "r²SCAN+rVV10": 3.12, "PBEsol": 3.0, "RPBE": 2.55, "HSE06": 2.95}], "agreement": {"margin": 0.1, "all methods": {"on_each_member's_sign": {"agree": 2, "disagree": 0}, "on_each_pair's_order": {"agree": 0, "disagree": 0, "too_close_to_tell": 1}}, "r²SCAN+rVV10 against r²SCAN": {"on_each_member's_sign": {"agree": 2, "disagree": 0}, "on_each_pair's_order": {"agree": 0, "disagree": 0, "too_close_to_tell": 1}, "mean_difference": 0.225, "mean_absolute_difference_as_percent_of_the_mean_size": 7.9, "mean_absolute_difference_in_changes_between_members_as_percent_of_their_mean_size": 61.9}, "PBEsol against r²SCAN": {"on_each_member's_sign": {"agree": 2, "disagree": 0}, "on_each_pair's_order": {"agree": 1, "disagree": 0}, "mean_difference": 0.045, "mean_absolute_difference_as_percent_of_the_mean_size": 1.6, "mean_absolute_difference_in_changes_between_members_as_percent_of_their_mean_size": 4.8}, "RPBE against r²SCAN": {"on_each_member's_sign": {"agree": 2, "disagree": 0}, "on_each_pair's_order": {"agree": 1, "disagree": 0}, "mean_difference": -0.485, "mean_absolute_difference_as_percent_of_the_mean_size": 17.0, "mean_absolute_difference_in_changes_between_members_as_percent_of_their_mean_size": 71.4}, "HSE06 against r²SCAN": {"on_each_member's_sign": {"agree": 2, "disagree": 0}, "on_each_pair's_order": {"agree": 1, "disagree": 0}, "mean_difference": -0.035, "mean_absolute_difference_as_percent_of_the_mean_size": 1.2, "mean_absolute_difference_in_changes_between_members_as_percent_of_their_mean_size": 23.8}}}]}